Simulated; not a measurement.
{"formula": "Si2CN4", "space_group": "Aea2", "property": "a dopant's or impurity's charge states, levels and formation energy", "of": {"defect": "Gd on Si's site"}, "series": ["Guests on Si's site in Si2CN4 (Aea2)", "Gd on Si's site in different crystals"], "results": {"r²SCAN": {"method": {"name": "r²SCAN supercell at one k-point, searched from several starting structures in PBEsol, corrected for its size, and set against HSE06's band edges, with the energies of the states that are stable or nearly so from a larger supercell of 168 atoms, with the 4f electrons of Gd held in the core, as many as Gd³⁺ has", "program": "VASP 6.6.1 for the supercells and the alignment of the band edges, and our DFT code for the host's permittivities, gap in HSE06 and competing phases, with our own scripts for the search, the relaxations and the size correction", "known_error": "As it's run here, 23 levels of single acceptors were 0.20 eV from measured ones on average, or 48% of their mean depth, and mostly too deep. It gave no value for 1 more, which may be the harder ones. The tests of the method as it's run here weren't blind: the calculation, and our rules for which values count, were refined after results on those cases had been seen, though nothing was fitted to them. With earlier builds and no larger supercell, a blind test missed our pass mark on 15 acceptors, whose depths were 0.20 eV from measured ones on average (75% of the mean depth), and mostly too large. Any level at which the 4f shell of Gd gains or loses an electron is missing, and so is any charge that needs one. Localised holes have come out as much as 0.8 eV too deep, which for Zn in Ga₂O₃ was 108% of the measured depth. Formation energies were checked only for 8 interstitial 3d metals in Si, and were 0.43 eV (16%) from measured ones on average, and mostly too low.", "formation_energies": "They are VASP's, all raised by 0.18 eV, which is our DFT code's difference from it on single points at a charge of −1, each with its own elements. That is because VASP's PAW files here are lighter."}, "values": {"host_band_gap_in_HSE06_eV": 5.77, "stable_charges": null, "transition_levels": [{"charges": "+3/+1", "above_valence_band_eV": null, "below_conduction_band_eV": null}, {"charges": "+1/0", "above_valence_band_eV": null, "below_conduction_band_eV": null}, {"charges": "0/-1", "rests_on": "the carrier's orbital in the distorted cell without it, which avoids self-interaction", "above_valence_band_eV": 1.51, "below_conduction_band_eV": 4.27, "kind": "hole localised at the defect"}], "formation_energy_with_fermi_level_at_valence_band_top_eV": {"+3": 3.45, "+2": 4.36, "+1": null, "0": 3.69, "-1": 5.19}, "formation_energy_with_fermi_level_in_mid_gap_eV": 2.31, "growth_for_these_energies": {"chemical_potentials_from_elements_at_0_K_eV": {"Gd": -4.99, "Si": -2.98}, "in_equilibrium_with": ["the phases into which the crystal would decompose, in its place", "elemental C", "solid Gd₂(CN₂)₃ (structure by analogy)", "solid Si₃N₄ from the Materials Project"]}, "unpaired_electrons_outside_4f_shells": {"+3": 0, "0": 1, "-1": 0}, "capture_of_a_carrier": {"charge_before": 0, "captures": "electron", "zero_phonon_line_eV": 4.27, "relaxation_energy_eV": 0.72, "mean_phonon_energy_meV": 83, "huang_rhys_factor": 8.7, "classical_barrier_to_nonradiative_capture_eV": 4.39, "emission_peak_if_radiative_eV": 3.55, "emission_width_at_300_K_eV": 0.6}}, "bader_charges": {"method": "Bader's partition of r²SCAN's density in our DFT code, on VASP's structures and spins, in units of e. They are usually much smaller than formal charges.", "by_the_cell's_charge": {"+3": {"guest": 2.13, "atom_that_it_replaces": 3.25, "nearest_neighbours": [{"element": "C", "count": 1, "mean_charge": 1.66, "in_the_perfect_crystal": 1.94}, {"element": "N", "count": 4, "mean_charge": -1.8, "in_the_perfect_crystal": -1.96}]}, "−1": {"guest": 2.1, "atom_that_it_replaces": 3.25, "nearest_neighbours": [{"element": "N", "count": 4, "mean_charge": -2.07, "in_the_perfect_crystal": -2.26}]}}}, "second_code": {"method": "Our DFT code repeated the stable states in r²SCAN as single points on VASP's structures and spins, with its own PAW files and its own energies of the elements. It then searched each for a lower electronic state, with the spin free and the atoms held. The structures, the band edges, any change in a larger supercell and any hydrogen-like estimate are taken from the first calculation, so those aren't checked. For a localised carrier only the closed shell at its structure was repeated, since its energy is taken from that.", "levels_above_valence_band": {"(0/−1)": {"VASP_eV": 1.51, "dft_eV": 1.51, "difference_as_percent_of_the_gap": 0.1}}, "formation_energy_from_the_elements_in_mid_gap": {"VASP_eV": 0.12, "dft_eV": 0.3, "difference_as_percent": 155.2}, "search_by_charge": {"+3": "It found no state more than 0.05 eV lower.", "−1": "It found no state more than 0.05 eV lower."}}}, "HSE06": {"method": {"name": "HSE06 supercell at one k-point, with the atoms relaxed from where r²SCAN left them after a search in PBEsol, and also from where the other hybrid did, and corrected for its size, with r²SCAN's changes of energy in a larger supercell of 168 atoms, with the 4f electrons of Gd held in the core, as many as Gd³⁺ has", "program": "Our DFT code, after the semilocal runs in VASP 6.6.1, with our own scripts for the search, the relaxations and the size correction", "known_error": "As it's run here, 22 levels of single acceptors were 0.12 eV from measured ones on average, or 29% of their mean depth. It gave no value for 2 more, which may be the harder ones. The tests of the method as it's run here weren't blind: the calculation, and our rules for which values count, were refined after results on those cases had been seen, though nothing was fitted to them. Any level at which the 4f shell of Gd gains or loses an electron is missing, and so is any charge that needs one. It usually binds a localised hole less deeply than the study in r²SCAN does."}, "values": {"host_band_gap_eV": 5.78, "stable_charges": [3, 0, -1], "transition_levels": [{"charges": "+3/0", "above_valence_band_eV": 0.35, "below_conduction_band_eV": 5.44}, {"charges": "0/-1", "above_valence_band_eV": 0.85, "below_conduction_band_eV": 4.93}], "capture_of_a_carrier": {"charge_before": 0, "captures": "electron", "zero_phonon_line_eV": 4.93, "relaxation_energy_eV": 1.05, "mean_phonon_energy_meV": 91, "huang_rhys_factor": null, "classical_barrier_to_nonradiative_capture_eV": 3.57, "emission_peak_if_radiative_eV": 3.88, "emission_width_at_300_K_eV": 0.75}}}, "DD-RSH-CAM": {"method": {"name": "DD-RSH-CAM supercell at one k-point, with the atoms relaxed from where r²SCAN left them after a search in PBEsol, and also from where the other hybrid did, and corrected for its size, with r²SCAN's changes of energy in a larger supercell of 168 atoms, with the 4f electrons of Gd held in the core, as many as Gd³⁺ has", "program": "Our DFT code, after the semilocal runs in VASP 6.6.1, with our own scripts for the search, the relaxations and the size correction", "known_error": "As it's run here, 20 levels of single acceptors were 0.53 eV from measured ones on average, or 122% of their mean depth, and mostly too deep. We count that as a miss. It gave no value for 4 more, which may be the harder ones. The tests of the method as it's run here weren't blind: the calculation, and our rules for which values count, were refined after results on those cases had been seen, though nothing was fitted to them. Any level at which the 4f shell of Gd gains or loses an electron is missing, and so is any charge that needs one. Localised holes have come out over 1 eV too deep, which for Li in MgO is over 150% of the measured depth."}, "values": {"host_band_gap_eV": 7.46, "stable_charges": [3, 0, -1], "further_charges_may_be_stable": true, "transition_levels": [{"charges": "+3/0", "above_valence_band_eV": 1.16, "below_conduction_band_eV": 6.3}, {"charges": "0/-1", "above_valence_band_eV": 1.77, "below_conduction_band_eV": 5.68}], "capture_of_a_carrier": {"charge_before": 0, "captures": "electron", "zero_phonon_line_eV": 5.68, "relaxation_energy_eV": 1.27, "mean_phonon_energy_meV": 90, "huang_rhys_factor": null, "classical_barrier_to_nonradiative_capture_eV": 3.82, "emission_peak_if_radiative_eV": 4.41, "emission_width_at_300_K_eV": 0.82}}}}, "agreement": "The functionals HSE06 and DD-RSH-CAM agree that this defect can turn positive (a donor level) or negative (an acceptor level), and that it is stable at a charge of +3, 0 and −1. A level counts here however deep it is, and needn't dope the crystal. Further charges may be stable in DD-RSH-CAM. The defect has no settled list of charges in r²SCAN. Of the levels that can be compared, (0/−1) differs most: r²SCAN, HSE06 and DD-RSH-CAM put it 26%, 15% and 24% of the way up their gaps, and differ by 11% of the gap. Levels that aren't settled in r²SCAN are left out of this comparison, and may differ more. These results aren't independent: the hybrids start from r²SCAN's structures and spins, or from each other's, and try no other charge, and r²SCAN takes HSE06's band edges.", "formation_energy_from_the_elements_in_mid_gap": {"about": "The guest comes from its element at 0 K, and any atom that it replaces returns to its own, so no compound limits their chemical potentials. The Fermi level is in the middle of HSE06's gap, and each method has its own lowest charge there. The elements have r²SCAN's structures and magnetic orders in each method, but for weak moments and moves worth under 0.05 eV, and any change that r²SCAN found in a larger supercell is added in each. Unless it's noted otherwise, the r²SCAN and rev-vdW-DF2 values are VASP's, shifted by our DFT code's difference from it on single points in r²SCAN. The HSE06 value comes from the same code and supercells as its levels, with no dispersion forces. The rev-vdW-DF2 value comes from single points in VASP on r²SCAN's structures and spins, at each charge within 0.5 eV of the lowest in r²SCAN. HSE06's and rev-vdW-DF2's formation energies haven't been checked against measurements. The 4f electrons of Gd are held in the core, in the metal too, which may move all these values alike by some tenths of an eV.", "r²SCAN": {"program": "VASP, shifted towards our DFT code", "charge": -1, "energy_eV": 0.29}, "HSE06": {"program": "our DFT code", "charge": -1, "energy_eV": 0.47, "by_charge_with_fermi_level_at_valence_band_top_eV": {"+3": 1.48, "0": 2.51, "−1": 3.36}}, "rev-vdW-DF2": {"program": "VASP, shifted towards our DFT code", "charge": -1, "energy_eV": 0.23}, "agreement": {"on_the_sign": "they agree", "spread_eV": 0.24, "spread_as_percent_of_the_mean_size": 73}}, "explaining_quantities": {"about": "These are for the first supercell, and the charges that came out stable, except those whose energy is only an estimate. Each functional relaxes from the last one's structure, and stops once it's predicted to gain under 8 meV more (16 in r²SCAN, after its first step), so distances may be a few hundredths of an Å off its own minimum, or still the last one's. One k-point can split bonds that should be equal, by as much as 6% for a soft centre in a narrow gap, and so a splitting of that size doesn't show a real distortion. A guest's move off its site may be false too. Orbitals are Kohn–Sham ones at the supercell's one k-point, which misses the band edges, and count from that functional's own valence-band top with no correction for the cell's charge, so they aren't transition levels. The nearest atoms needn't all be bonded.", "host_band_edges_on_r²SCAN's_structure_with_the_mean_potentials_aligned": {"r²SCAN": {"valence_band_top_eV": 0.0, "conduction_band_bottom_eV": 4.94}, "HSE06": {"valence_band_top_eV": -0.61, "conduction_band_bottom_eV": 5.17}}, "host_static_permittivity_in_r²SCAN_principal_values": [5.0, 5.1, 8.9], "r²SCAN": {"moments_and_shares": "within VASP's atomic spheres", "nearest_atoms_of_the_replaced_atom_Å": {"N": [1.69, 1.72, 1.73, 1.73]}, "by_charge": {"+3": {"is_settled": false, "nearest_atoms_Å": {"N": [2.19, 2.32, 2.51, 2.52], "C": [2.52]}, "guest_off_its_site_Å": 2.24, "largest_move_of_a_host_atom_Å": 1.32, "the_cell's_moment_μB": 0, "highest_filled_orbital": {"eV": 0.04, "percent_on_the_guest": 3}, "lowest_empty_orbital": {"eV": 1.77, "percent_on_the_guest": 0}}, "0": {"is_settled": false, "nearest_atoms_Å": {"N": [2.18, 2.21, 2.21, 2.57]}, "guest_off_its_site_Å": 0.7, "largest_move_of_a_host_atom_Å": 1.72, "percent_of_the_trapped_carrier_on_the_guest": 2}, "-1": {"is_settled": false, "nearest_atoms_Å": {"N": [2.22, 2.24, 2.24, 2.36], "C": [2.72]}, "guest_off_its_site_Å": 0.77, "largest_move_of_a_host_atom_Å": 1.61, "the_cell's_moment_μB": 0, "highest_filled_orbital": {"eV": 0.26, "percent_on_the_guest": 1}, "lowest_empty_orbital": {"eV": 5.01, "percent_on_the_guest": 20}}}}, "HSE06": {"moments_and_shares": "Hirshfeld's and Voronoi's, in our DFT code", "nearest_atoms_of_the_replaced_atom_Å": {"N": [1.69, 1.72, 1.73, 1.73]}, "by_charge": {"+3": {"nearest_atoms_Å": {"N": [2.2, 2.32, 2.52, 2.52], "C": [2.52]}, "guest_off_its_site_Å": 2.26, "largest_move_of_a_host_atom_Å": 1.35, "the_cell's_moment_μB": 0, "highest_filled_orbital": {"eV": 0.04, "percent_on_the_guest": 1}, "lowest_empty_orbital": {"eV": 3.03, "percent_on_the_guest": 0}}, "0": {"nearest_atoms_Å": {"N": [2.23, 2.25, 2.37, 2.44, 2.56], "C": [2.6]}, "guest_off_its_site_Å": 1.03, "largest_move_of_a_host_atom_Å": 1.68, "the_cell's_moment_μB": 1, "moment_on_the_guest_μB": 0.0, "highest_filled_orbital": {"eV": 0.17, "percent_on_the_guest": 1}, "lowest_empty_orbital": {"eV": 1.49, "percent_on_the_guest": 1}}, "-1": {"nearest_atoms_Å": {"N": [2.24, 2.24, 2.26, 2.35], "C": [2.72]}, "guest_off_its_site_Å": 0.77, "largest_move_of_a_host_atom_Å": 1.6, "the_cell's_moment_μB": 0, "highest_filled_orbital": {"eV": 0.25, "percent_on_the_guest": 1}, "lowest_empty_orbital": {"eV": 5.89, "percent_on_the_guest": 8}}}}, "DD-RSH-CAM": {"moments_and_shares": "Hirshfeld's and Voronoi's, in our DFT code", "nearest_atoms_of_the_replaced_atom_Å": {"N": [1.69, 1.72, 1.73, 1.73]}, "by_charge": {"+3": {"nearest_atoms_Å": {"N": [2.21, 2.31, 2.53, 2.54], "C": [2.52]}, "guest_off_its_site_Å": 2.3, "largest_move_of_a_host_atom_Å": 1.42, "the_cell's_moment_μB": 0, "highest_filled_orbital": {"eV": 0.04, "percent_on_the_guest": 1}, "lowest_empty_orbital": {"eV": 4.9, "percent_on_the_guest": 0}}, "0": {"nearest_atoms_Å": {"N": [2.22, 2.24, 2.35, 2.47, 2.6], "C": [2.65]}, "guest_off_its_site_Å": 0.97, "largest_move_of_a_host_atom_Å": 1.65, "the_cell's_moment_μB": 1, "moment_on_the_guest_μB": 0.01, "highest_filled_orbital": {"eV": 0.2, "percent_on_the_guest": 1}, "lowest_empty_orbital": {"eV": 3.55, "percent_on_the_guest": 1}}, "-1": {"nearest_atoms_Å": {"N": [2.23, 2.23, 2.24, 2.33]}, "guest_off_its_site_Å": 0.68, "largest_move_of_a_host_atom_Å": 1.55, "the_cell's_moment_μB": 0, "highest_filled_orbital": {"eV": 0.3, "percent_on_the_guest": 1}, "lowest_empty_orbital": {"eV": 7.56, "percent_on_the_guest": 9}}}}}, "structure": {"host": {"relaxed_in": "r²SCAN", "relaxed_by": "our DFT code", "cell": {"a": 5.467, "b": 13.926, "c": 4.85}, "sites": [["Si", "8b", 0.097, 0.2023, 0], ["C", "4a", 0, 0, 0.0491], ["N", "8b", 0.0282, 0.0856, 0.0553], ["N", "8b", 0.1257, 0.228, 0.6543]], "starting_structure": "a calculated one from the Materials Project"}, "defect_in_r²SCAN": {"supercell_vectors_Å": [[10.935, 0.0, 0.0], [5.467, -6.963, -7.274], [5.467, 6.963, -7.274]], "the_16_nearest_atoms_from_the_guest_by_charge_Å": {"+3, not settled": [["N", 1.04, 1.9, -0.34], ["N", -0.14, -0.12, 2.31], ["N", -2.4, -0.24, -0.71], ["N", 2.44, -0.3, -0.55], ["C", 0.01, -1.31, 2.16], ["N", 0.34, -0.1, -2.77], ["N", -1.63, 2.29, -0.24], ["N", 0.24, -2.44, 1.69], ["C", -2.49, -1.47, -0.79], ["Si", 2.52, 1.42, -0.96], ["Si", -0.14, 2.94, -0.95], ["Si", -2.84, 1.36, -1.09], ["C", 0.2, -1.28, -3.09], ["C", 2.97, -1.4, -0.74], ["N", -2.43, -2.65, -0.75], ["N", -0.31, 2.58, -2.65]], "0, not settled": [["N", 0.39, 1.2, -1.78], ["N", 1.85, 0.83, 0.87], ["N", -1.12, 1.68, 0.89], ["N", -0.38, -1.69, 1.9], ["N", 1.84, -0.99, -1.84], ["C", -0.35, -2.65, 1.17], ["Si", 1.84, 0.68, -2.38], ["N", -2.34, 1.57, -1.57], ["Si", 1.91, 0.65, 2.54], ["Si", -2.56, 2.01, 0.1], ["Si", -0.88, 2.07, -2.38], ["Si", -0.88, 1.99, 2.51], ["N", 0.37, 1.04, 3.26], ["Si", 2.91, 1.88, 0.09], ["N", -0.34, -3.49, 0.27], ["C", 2.25, -2.14, -2.02]], "-1, not settled": [["N", 1.86, 0.89, 0.83], ["N", 0.36, 1.23, -1.83], ["N", -1.11, 1.76, 0.83], ["N", -0.41, -1.52, 1.76], ["C", -0.38, -2.49, 1.03], ["N", 1.89, -0.91, -1.91], ["Si", 1.83, 0.76, -2.43], ["Si", 1.92, 0.72, 2.5], ["Si", -2.55, 2.09, 0.05], ["Si", -0.88, 2.05, 2.46], ["N", -2.37, 1.66, -1.62], ["Si", -0.89, 2.14, -2.42], ["N", -0.32, -3.36, 0.15], ["N", 0.38, 1.12, 3.22], ["Si", 2.9, 1.96, 0.05], ["C", 2.26, -2.06, -2.08]]}}}, "notes": {"on all the methods": ["Charges from +3 to −1 were calculated, in a supercell of 84 atoms whose images lie 10.9 Å apart. There, at one mean-value k-point, away from Γ, VASP relaxed 77 defect structures with PBEsol, and then, with r²SCAN, the best at each charge that the defect held. A relaxation stops, often at its first step in the second functional, once it is predicted to gain under 4 meV more in the first or 8 meV in the second (16 after its first step), and that gain is counted. One that runs out of steps may have up to 50 meV left. The size correction (after Kumagai and Oba) uses a static permittivity of 5.0 to 8.9 by axis. Of the structures in PBEsol, 36 began from random distortions, at charges of +3, 0 and −1, and nine of these came to no usable end. Where PBEsol left other forms near the best there, the lowest few were relaxed in r²SCAN too. Last, six in PBEsol began from the best structure of a nearby charge. That stage found no clearly lower state that is counted. Since the first supercell's size can decide between close structures, three more of them, at a charge of −1, were relaxed in r²SCAN in a larger one too. No clearly lower state came of that.", "The 4f electrons of Gd are held in the core, so any band edge, level or trapping that they would bring is left out.", "At a charge of +3 it has moved so far that it is really an interstitial beside a vacancy.", "This Gd has no valence electron left to give once the defect's charge is −1, so at +3 the further holes are on the host's atoms.", "Only the nearest neighbours are listed, so longer bonds may be left out.", "Every value leaves out spin–orbit coupling, which in r²SCAN hardly changes the host's gap.", "The host was relaxed with its symmetry kept. On a coarser k-mesh that both codes took, VASP's gap with the supercell's PAW files differs from our DFT code's in HSE06 by +0.001 eV (+0.0%), and in DD-RSH-CAM by +0.026 eV (+0.4%).", "DD-RSH-CAM's share of exact exchange comes from the electronic permittivity in r²SCAN, and wasn't made self-consistent. Fitted to the screening in the random-phase approximation on r²SCAN's bands, its inverse range is 1.31 Å⁻¹.", "The search can still miss a lower structure. In 91 settled defects of a random sample, twelve further random starting structures at each charge that they held lowered the least energy at some Fermi level by over 0.1 eV in 11, in r²SCAN's first supercell. The median of those falls was 0.4 eV (17% of the gap), and the largest 1.9 eV. Counting unstable charges too, 27 of 424 states fell by over 0.1 eV. This record's values include no such further random structures.", "To scale any error here, 0.1 eV is 1.7% of this crystal's gap in HSE06. The tests and other runs of ours that the methods' notes cite mostly used earlier builds of the programs."], "on r²SCAN": ["Aligned by the mean electrostatic potential, HSE06's valence-band top lies 0.61 eV below r²SCAN's, and its conduction-band bottom 0.23 eV above r²SCAN's, whose gap is 4.94 eV with the supercell's settings. Unless it is said below, a deep level stays put while those edges move, so its depth changes by that edge's shift.", "With r²SCAN, VASP also relaxed the states that are stable or nearly so in a larger supercell, of 168 atoms whose images lie 13.9 Å apart, and corrected them likewise. That changed their energies by −0.05 eV at +3, +0.08 eV at +2, +0.02 eV at 0 with the hole trapped and +0.03 eV at −1. The results include those changes, while the structures and the relaxation that follows a capture are the first cell's. Any other charge takes the change of the nearest one that was repeated without a trapped carrier. Counting from the valence-band top, the first cell alone gave (+3/0) unsettled at 0.06 eV; (0/−1) at 1.49 eV.", "The level (+1/0) isn't given: a further electron may well be held like the one before it, but this method can't show how deeply. At the level (0/−1) the hole is localised on and around one N (one with 1 C and 1 Si neighbours). Its energy is taken from the orbital that it empties, in the distorted cell with that orbital filled, since r²SCAN would spread it out, and moves with the valence-band top from r²SCAN to HSE06.", "At a charge of −1, it has 4 N at 2.22 to 2.36 Å, where Si had 4 N at 1.69 to 1.73 Å, and lies 0.8 Å off the site, and one N atom has moved 1.6 Å away from the defect's site. At a charge of +3, it has 4 N at 2.19 to 2.52 Å and 1 C at 2.52 Å, where Si had 4 N at 1.69 to 1.73 Å (of which 2 N are now 3.72 to 3.96 Å away), and lies 2.2 Å off the site, and one N atom has moved 1.3 Å off its site, and two N have formed a bond of 1.26 Å. At a charge of 0 the defect has the localised hole. 44% of its orbital is on one N, with 42% on another N nearby. The first N's bond to C, of 1.25 Å, shortens by 0.01 Å, and its bond to Si, of 1.68 Å, lengthens by 0.08 Å.", "By these energies the crystal can't form from N₂ at 1000 K and 1 bar (−1.03 eV for N), so, of the growths that its competing phases allow, the one that needs the least of that gas is taken, whether or not it is the best. These energies put the crystal 82 meV per atom above its competing phases of other formulas, so it is taken as level with them, which narrows the chemical potentials' range or fixes them.", "At a charge of 0 the defect can capture an electron from the conduction-band bottom, which frees 4.27 eV. The atoms then move, by 1.7 amu^½ Å in mass-weighted distance, and give 0.72 eV to phonons, so the emission peaks at 3.55 eV. Of that relaxation, 0.23 eV is the correction for the cell's size, mostly for the ions' polarisation beyond it. The motion and its forces are only those within the cell. By the forces that set off that motion, the phonons' mean energy is 83 meV, and so the Huang–Rhys factor is 8.7. That makes the band 0.57 eV wide at half its height in the cold, and 0.60 eV at 300 K. The two states' parabolas cross 4.4 eV up, which is the classical barrier to capture without light. Any error in HSE06's gap passes into these energies. Stiff modes rule the phonons' mean energy, so the Huang–Rhys factor is a lower bound. This isn't the light of a transition within Gd's own d or f shells, which wasn't calculated. The electron is taken from its band's edge, though by this method it first traps itself in this crystal, by 1.38 eV, which would lower the zero-phonon line by as much. In our tests of an earlier version of this method in GaN, emission peaks were 0.15 to 0.9 eV too low, or 4 to 26% of its gap.", "These further numbers aren't settled. A state at a charge of +1 isn't counted, since this method can't put a further, loosely held hole on the same footing as the trapped first one. If it is counted, then by r²SCAN's own states, at +3, +2, +1, 0 and −1, without the trapped one, (+2/+1) lies 0.10 eV inside the valence band, and (+3/0) lies 0.22 eV above the valence-band top. A carrier in a wide orbital is counted from its band edge there, and moves with it from r²SCAN to HSE06. The energy of so spread a hole depends on the cell. At its one k-point, the perfect crystal's highest filled level lies 0.07 eV below the valence-band top.", "There is only a bound on the energy at a charge of +1, so the levels on either side aren't settled. By this method a hole also traps itself in the perfect crystal, by 0.30 eV, so no more than the rest of its depth binds it to the defect.", "These numbers aren't settled, and are only for information. The charges that came out stable are +3, 0 and −1. With the Fermi level at the valence-band top, the formation energy came out at 9.88 eV or less at a charge of +1. A bound isn't a run's energy, but that of the next charge with a weakly bound carrier added. Counted from the valence-band top, the runs put the level (+3/0) at 0.08 eV.", "With the Fermi level less than 0.58 eV below the conduction-band bottom its energy is below zero, so it would form until it had pushed the Fermi level back. No growth is in equilibrium with so unstable a crystal. ", "The supercell's shape and volume were held, and the strain around this Gd reaches its images, so the formation energies may be too high or too low.", "The size correction reaches 2.3 eV in the first supercell, so the energy at a charge of +3 is less sure. HSE06 often makes so wide a gap too narrow, by a few tenths of an eV or, in the widest, by over 2 eV, so levels may lie further from one edge or both than is given, and one just inside the true gap may be missed. The edges' error also passes into the formation energies of charged states, and of those with a shallow or localised carrier.", "The chemical potentials rest on energies at 0 K in r²SCAN, by our DFT code, of the elements, the host and any competing phases, each relaxed within its symmetry and searched for lower magnetic states in small cells. Those phases were picked from lists of known and predicted crystals by earlier calculations and learned potentials' estimates, so one may have been missed. Unmeasured cells that seem to be only the host with a little of the guest weren't counted.", "The potentials depend on a compound of which our lists have no measured structure. If it isn't really so stable, the defect would usually cost less.", "In our DFT code's runs too the 4f electrons of Gd were held in the core, which can put a potential that is counted from the metal some tenths of an eV off."], "on HSE06": ["Our DFT code then relaxed the perfect cell and seven of the defect's structures in HSE06, on the same lattice. The perfect cell's atoms moved by up to 0.01 Å, which gained 0.07 eV, and the defect's structures were given the same moves beforehand. The valence-band top and the gap of 5.78 eV are HSE06's by our DFT code for the crystal's own cell, whose atoms were relaxed likewise, but on a k-mesh and with its symmetry kept. That widened the gap by 0.01 eV.", "At each structure's end our DFT code searched for a lower electronic state, with the net spin free. The atoms were held in that search, so it can miss a state that is lower only once they have moved. For the states that count it found none more than 0.03 eV lower.", "At a charge of +1 the defect was also relaxed from the structure and spin that it has in DD-RSH-CAM, which gave no clearly lower state that it holds tightly.", "With r²SCAN, VASP also relaxed the states that are stable or nearly so in a larger supercell, of 168 atoms whose images lie 13.9 Å apart, and corrected them likewise. That changed their energies by −0.05 eV at +3, +0.08 eV at +2, +0.02 eV at 0 and +0.03 eV at −1. HSE06 wasn't run in that cell, and its energies at those charges are given the same changes. Any other charge takes the change of the nearest one that was repeated without a trapped carrier. Where its own hole is spread and not trapped, that state takes the change of the one without it.", "As the Fermi level rises through the gap, the defect's charge goes from +3 to 0, then −1. (+3/0) lies 0.35 eV above the valence-band top and 5.44 eV below the conduction-band bottom. It takes more than one electron at once (negative U), and there the charge +2 lies 0.59 eV higher and +1 lies 0.16 eV higher. (0/−1) lies 0.85 eV above the valence-band top and 4.93 eV below the conduction-band bottom.", "Counting from the valence-band top, the study from r²SCAN's energies, in HSE06's gap of 5.77 eV on r²SCAN's structure, has (+3/0) unsettled at 0.08 eV; (0/−1) at 1.51 eV. That study's energy at a charge of 0 isn't plain r²SCAN's, whose self-interaction tends to spread a carrier. The trapped hole's energy is taken from its orbital, as calculated in the same structure without that carrier.", "At a charge of −1, it has 4 N at 2.24 to 2.35 Å and 1 C at 2.72 Å, where Si had 4 N at 1.69 to 1.73 Å and 1 C at 2.87 Å, and lies 0.8 Å off the site, and one N atom has moved 1.6 Å away from the defect's site. At a charge of 0, with one unpaired electron and 66% of the atoms' spin on one N, it has 5 N at 2.23 to 2.56 Å and 1 C at 2.60 Å, where Si had 4 N at 1.69 to 1.73 Å, and lies 1.0 Å off the site, and one N atom has moved 1.7 Å away from the defect's site. At a charge of +3, it has 4 N at 2.20 to 2.52 Å and 1 C at 2.52 Å, where Si had 4 N at 1.69 to 1.73 Å (of which 2 N are now 3.75 to 3.98 Å away), and lies 2.3 Å off the site, and one N atom has moved 1.4 Å off its site, and two N have formed a bond of 1.24 Å.", "The defect's own relaxation in HSE06 gained 0.05 eV at +3, 0.04 eV at +2, 0.30 eV at +1, 0.20 eV at 0 and 0.03 eV at −1. With self-interaction taken out, the study in r²SCAN traps a hole 1.51 eV from the valence-band top, at a charge of 0. Methods can differ by half an eV or more on such a carrier, even on one structure.", "At a charge of 0 the defect can capture an electron from the conduction-band bottom, which frees 4.93 eV. The atoms then move, by 4.8 amu^½ Å in mass-weighted distance, and give 1.05 eV to phonons, so the emission peaks at 3.88 eV. Of that relaxation, 0.26 eV is the correction for the cell's size, mostly for the ions' polarisation beyond it. The motion and its forces are only those within the cell. By the forces that set off that motion, the phonons' mean energy is 91 meV. That makes the band 0.73 eV wide at half its height in the cold, and 0.75 eV at 300 K. The two states' parabolas cross 3.6 eV up, which is the classical barrier to capture without light. Any error in HSE06's gap passes into these energies. Stiff modes rule the phonons' mean energy, and far softer ones the atoms' motion, so that Huang–Rhys factor can't be trusted. This isn't the light of a transition within Gd's own d or f shells, which wasn't calculated. This hybrid's light, as it's calculated here, wasn't checked against measurement.", "In the study in r²SCAN, the last hole at a charge of +3 is bound hardly more deeply, if at all, than one that traps itself in the perfect crystal, which gains 0.30 eV with its self-interaction avoided. So it may belong or pass to the host, and that charge may not be stable. HSE06 often makes so wide a gap too narrow, by a few tenths of an eV or, in the widest, by over 2 eV, so levels may lie further from one edge or both than is given, and one just inside the true gap may be missed.", "The search can miss holes that are trapped on separate anions, and the hybrid was given a further start for them only where its notes say so, on one choice of atoms. So a state with several holes may lie lower than any here, by some tenths of an eV or more, which would move or add levels on the valence band's side."], "on DD-RSH-CAM": ["Our DFT code then relaxed the perfect cell and seven of the defect's structures in DD-RSH-CAM, on the same lattice. The perfect cell's atoms moved by up to 0.05 Å, which gained 0.36 eV, and the defect's structures were given the same moves beforehand. The valence-band top and the gap of 7.46 eV are DD-RSH-CAM's by our DFT code for the crystal's own cell, whose atoms were relaxed likewise, but on a k-mesh and with its symmetry kept. That widened the gap by 0.04 eV. DD-RSH-CAM's share of exact exchange falls from 100% at short range to 30% at long range, which is the inverse of the crystal's electronic permittivity, and is half way between at 0.4 Å.", "At each structure's end our DFT code searched for a lower electronic state, with the net spin free. The atoms were held in that search, so it can miss a state that is lower only once they have moved. For the states that count it found none more than 0.03 eV lower.", "At a charge of +1 the defect was also relaxed from the structure and spin that it has in HSE06, which gave the state that counts, whose gain on relaxing is from there.", "With r²SCAN, VASP also relaxed the states that are stable or nearly so in a larger supercell, of 168 atoms whose images lie 13.9 Å apart, and corrected them likewise. That changed their energies by −0.05 eV at +3, +0.08 eV at +2, +0.02 eV at 0 and +0.03 eV at −1. DD-RSH-CAM wasn't run in that cell, and its energies at those charges are given the same changes. Any other charge takes the change of the nearest one that was repeated without a trapped carrier. Where its own hole is spread and not trapped, that state takes the change of the one without it.", "As the Fermi level rises through the gap, the defect's charge goes from +3 to 0, then −1. (+3/0) lies 1.16 eV above the valence-band top and 6.30 eV below the conduction-band bottom. It takes more than one electron at once (negative U), and there the charge +2 lies 0.61 eV higher and +1 lies 0.04 eV higher. (0/−1) lies 1.77 eV above the valence-band top and 5.68 eV below the conduction-band bottom.", "Counting from the valence-band top, the study from r²SCAN's energies, in HSE06's gap of 5.8 eV, has (+3/0) unsettled at 0.08 eV; (0/−1) at 1.51 eV. That puts (0/−1) 4.27 eV below HSE06's conduction-band bottom. That study's energy at a charge of 0 isn't plain r²SCAN's, whose self-interaction tends to spread a carrier. The trapped hole's energy is taken from its orbital, as calculated in the same structure without that carrier.", "At a charge of −1, it has 4 N at 2.23 to 2.33 Å, where Si had 4 N at 1.69 to 1.73 Å, and lies 0.7 Å off the site, and one N atom has moved 1.6 Å away from the defect's site. At a charge of 0, with one unpaired electron and 75% of the atoms' spin on one N, it has 5 N at 2.22 to 2.60 Å and 1 C at 2.65 Å, where Si had 4 N at 1.69 to 1.73 Å, and lies 1.0 Å off the site, and one N atom has moved 1.6 Å away from the defect's site. At a charge of +3, it has 4 N at 2.21 to 2.54 Å and 1 C at 2.52 Å, where Si had 4 N at 1.69 to 1.73 Å (of which 2 N are now 3.84 to 4.04 Å away), and lies 2.3 Å off the site, and one N atom has moved 1.4 Å off its site, and two N have formed a bond of 1.23 Å.", "The defect's own relaxation in DD-RSH-CAM gained 0.35 eV at +3, 0.31 eV at +2, 0.12 eV at +1, 0.54 eV at 0 and 0.18 eV at −1. With self-interaction taken out, the study in r²SCAN traps a hole 1.51 eV from the valence-band top, at a charge of 0. Methods can differ by half an eV or more on such a carrier, even on one structure.", "At a charge of 0 the defect can capture an electron from the conduction-band bottom, which frees 5.68 eV. The atoms then move, by 5.7 amu^½ Å in mass-weighted distance, and give 1.27 eV to phonons, so the emission peaks at 4.41 eV. Of that relaxation, 0.27 eV is the correction for the cell's size, mostly for the ions' polarisation beyond it. The motion and its forces are only those within the cell. By the forces that set off that motion, the phonons' mean energy is 90 meV. That makes the band 0.80 eV wide at half its height in the cold, and 0.82 eV at 300 K. The two states' parabolas cross 3.8 eV up, which is the classical barrier to capture without light. Any error in DD-RSH-CAM's gap passes into these energies. Stiff modes rule the phonons' mean energy, and far softer ones the atoms' motion, so that Huang–Rhys factor can't be trusted. This isn't the light of a transition within Gd's own d or f shells, which wasn't calculated. This hybrid's light, as it's calculated here, wasn't checked against measurement.", "In the study in r²SCAN, the last hole at a charge of +3 is bound hardly more deeply, if at all, than one that traps itself in the perfect crystal, which gains 0.30 eV with its self-interaction avoided. So it may belong or pass to the host, and that charge may not be stable.", "The search can miss holes that are trapped on separate anions, and the hybrid was given a further start for them only where its notes say so, on one choice of atoms. So a state with several holes may lie lower than any here, by some tenths of an eV or more, which would move or add levels on the valence band's side."]}, "run_times": ["HSE06 single point, with a search for lower states, in our DFT code (84 atoms): 262 s on 8 vCPUs (AMD EPYC).", "HSE06 relaxation, with a search for lower states, in our DFT code (84 atoms): 236 s on 8 vCPUs (AMD EPYC).", "HSE06 band edges of the host in our DFT code (14 atoms): 15 s on 16 vCPUs (AMD EPYC).", "HSE06 relaxation of the host's own cell in our DFT code (14 atoms): 46 s on 8 vCPUs (Intel Xeon).", "HSE06 band edges of the host in our DFT code (14 atoms): 40 s on 8 vCPUs (AMD EPYC).", "HSE06 relaxation, with a search for lower states, in our DFT code, 8 runs (84 atoms): 16 to 40 s each on one H200.", "DD-RSH-CAM single point, with a search for lower states, in our DFT code (84 atoms): 283 s on 8 vCPUs (AMD EPYC).", "DD-RSH-CAM relaxation, with a search for lower states, in our DFT code (84 atoms): 471 s on 8 vCPUs (AMD EPYC).", "DD-RSH-CAM band edges of the host in our DFT code (14 atoms): 22 s on 16 vCPUs (AMD EPYC).", "DD-RSH-CAM relaxation of the host's own cell in our DFT code (14 atoms): 86 s on 8 vCPUs (AMD EPYC).", "DD-RSH-CAM band edges of the host in our DFT code (14 atoms): 120 s on 8 vCPUs (Intel Xeon).", "DD-RSH-CAM relaxation, with a search for lower states, in our DFT code, 8 runs (84 atoms): 27 to 77 s each on one H200.", "HSE06 single point, with a search for lower states, in our DFT code (84 atoms): 15 s on one H200.", "DD-RSH-CAM single point, with a search for lower states, in our DFT code (84 atoms): 12 s on one H200.", "HSE06 single point of a reference in our DFT code, 2 runs (2 atoms): 13 to 35 s each on 8 vCPUs (AMD EPYC).", "r²SCAN single point, with a search for lower states, in our DFT code, 4 runs (84 atoms): 35 to 83 s each on 8 vCPUs (AMD EPYC, Intel Xeon).", "r²SCAN single point of a reference in our DFT code, 2 runs (2 atoms): 3 to 4 s each on 8 vCPUs (AMD EPYC)."]}